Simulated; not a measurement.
{"formula": "ZrTiSi2", "space_group": "P2_1/m", "property": "band gap", "method": {"name": "HSE06, without phonons or spin–orbit coupling", "program": "dft", "known_error": "In our tests HSE06 closed several narrow gaps, of up to 0.3 eV, and an optical one of 0.75 eV. A zero can also be false where the real crystal has a lower symmetry."}, "structure": {"cell": {"a": 5.17, "b": 3.711, "c": 6.795, "beta": 91.18}, "sites": [["Zr", "2e", 0.1289, 0.25, 0.178], ["Ti", "2e", 0.3746, 0.25, 0.6755], ["Si", "2e", 0.6357, 0.25, 0.0498], ["Si", "2e", 0.8514, 0.25, 0.5354]], "relaxed_in": "r²SCAN", "starting_structure": "a calculated one from the Open Quantum Materials Database"}, "values": {"band_gap_eV": 0.0}, "ground_state": {"method": "r²SCAN", "program": "dft", "energy_above_hull_meV_per_atom": 38, "band_gap_eV": 0.0, "magnetic_order": "none"}, "notes_on_the_results": {"notes": ["The valence and conduction bands overlap, by at least 0.61 eV.", "The remaining notes are on the crystal's structure and ground state.", "Another structure of this formula, one from OQMD in space group Pmn2_1, lies 17 meV per atom below the crystal."]}, "run_times": {"this_property": ["HSE06 single point with band energies (8 atoms, 120 k-points, bands at 13 k-points): 22 s on 16 vCPUs (AMD EPYC)."]}}